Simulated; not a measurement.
{"formula": "Ba2LaZnSe5", "space_group": "Cmc2_1", "property": "Bader charges", "method": {"name": "r²SCAN+rVV10, with Bader's analysis of the density", "program": "our DFT code", "known_error": "In our tests on over 100 crystals, our DFT code's and VASP's mean charges of an element differed by 0.01 e in the median, and by about 0.3 e at most, in perchlorates, where our DFT code's match a calculation with all the electrons."}, "notes": ["Sites are numbered by element in the order of the structure's list, and are given only where an element's atoms differ by 0.05 e or more.", "A Bader charge is not an oxidation state: in a salt it's usually smaller, and in an alloy it also counts how the atoms share the space.", "Our own script averages the atoms' charges, and gives any maximum of the density on a bond between two like atoms of a non-metal or metalloid to those atoms.", "The remaining notes are on the crystal's structure and ground state.", "Where the moments lie on non-metals, the gap in r²SCAN+rVV10 can be far narrower than a hybrid functional's.", "r²SCAN+rVV10 can choose the wrong magnetic order, or give one to a crystal that really has none."], "caution": "The crystal's structure or ground state is in some doubt; see the notes after the results.", "values": {"mean_charges_e": {"Ba": 1.45, "La": 1.85, "Zn": 0.75, "Se": -1.1}, "charges_of_unlike_sites_e": {"Se1": -1.04, "Se2": -1.04, "Se3": -1.21, "Se4": -1.29, "Se5": -0.92}, "mean_basin_volumes_Å3": {"Ba": 26.8, "La": 22.1, "Zn": 14.7, "Se": 35.5}}, "structure": {"cell": {"a": 4.4, "b": 17.958, "c": 13.562}, "sites": [["Ba", "4a", 0, 0.1124, 0], ["Ba", "4a", 0, 0.1358, 0.3352], ["La", "4a", 0, 0.176, 0.6628], ["Zn", "4a", 0, 0.4659, 0.2734], ["Se", "4a", 0, 0.0107, 0.6883], ["Se", "4a", 0, 0.3175, 0.0094], ["Se", "4a", 0, 0.3292, 0.32], ["Se", "4a", 0, 0.336, 0.6626], ["Se", "4a", 0, 0.4797, 0.9392]], "relaxed_in": "r²SCAN+rVV10", "starting_structure": "a calculated one from the Alexandria database"}, "ground_state": {"method": "r²SCAN+rVV10", "program": "our DFT code", "energy_above_hull_meV_per_atom": 102, "magnetic_order": "antiferromagnetic", "kind_of_order_is_decided_in_this_method": false}, "notes_on_the_results": {"notes": ["The remaining notes are on the crystal's structure and ground state.", "The magnetic order is undecided, since the lowest states are too close to rank with confidence.", "The gap depends on the order: in r²SCAN+rVV10 and on the same k-points, another state, with a net moment of 1.0 μB per formula unit, has a gap that is 0.22 eV narrower."]}, "run_times": {"this_property": ["Our DFT code, r²SCAN+rVV10 single point with Bader charges (36 atoms, 48 k-points, spin-polarised): 3.8 min on 16 vCPUs (AMD EPYC)."]}}